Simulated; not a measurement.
{"formula": "YGeS", "space_group": "P4/nmm", "property": "optical response and colour of a metal", "method": {"name": "r²SCAN", "program": "dft", "known_error": "In our tests on 21 metals, its reflectance near 633 nm missed the measured one by 4 percentage points in the median, but by 19 to 28 in copper, TiN and AuAl₂, and in an earlier test by 38 in VN."}, "notes": ["The spectrum is that of independent particles, without local fields or spin–orbit coupling. The free electrons' damping isn't calculated, but taken as 0.1 eV. The transitions between bands are smeared by 0.1 eV, and their lifetimes, which would smooth peaks and dips, are left out.", "The lowest plasmon is taken as the first energy at which ε₁ rises through zero with an ε₂ under 2, or under 5 if that zero is sharp. The strongest peak of energy loss can lie far higher. Over 8 eV ε₁ often grazes zero, so the plasmon can be many eV wide, and another zero could have counted. Its energy hasn't been tested against measurement."], "values": {"unscreened_plasma_energy_of_free_electrons_eV": 5.59, "least_unscreened_plasma_energy_over_polarisations_eV": 1.17, "polarisation_of_plasmon_and_onset": "across c", "lowest_plasmon_eV": 17.42, "interband_onset_eV": null, "reflectance_percent": {"450 nm": 31, "550 nm": 50, "633 nm": 58, "650 nm": 58}, "permittivity_at_633_nm": {"ε1": -3.0, "ε2": 5.0}, "dip_in_reflectance": {"wavelength_nm": 430, "reflectance_percent": 29}, "interband_ε2": {"0.5 eV": 4.6, "0.75 eV": 2.7, "1 eV": 2.9, "1.25 eV": 7.9, "1.5 eV": 14, "2 eV": 4.3, "3 eV": 5.5, "5 eV": 5.8}, "plasmonic_quality_−ε1/ε2_at_633_nm": 0.59, "colour_CIELAB": {"L*": 76, "a*": 0, "b*": 21, "C*": 21}, "sunlight_absorbed_by_an_opaque_piece_percent": 46, "daylight_through_a_10_nm_film_percent": 48, "width_of_hyperbolic_range_eV": 0.85, "absorption_of_a_small_sphere_in_water_um2_per_um3": {"400 to 700 nm": 25, "700 to 1350 nm": 4.8}, "mean_interband_ε2_from_800_to_2500_nm": 5.9}, "structure": {"origin_choice": 2, "cell": {"a": 3.769, "c": 8.843}, "sites": [["Y", "2c", 0.25, 0.25, 0.2961], ["Ge", "2a", 0.75, 0.25, 0], ["S", "2c", 0.25, 0.25, 0.6224]], "relaxed_in": "r²SCAN", "starting_structure": "a calculated one from the Alexandria database"}, "ground_state": {"method": "r²SCAN", "program": "dft", "energy_above_hull_meV_per_atom": 66, "magnetic_order": "none"}, "notes_on_the_results": {"notes": ["A reflectance is a flat surface's at normal incidence, and the colour is that of its mirror reflection in daylight. They and ε are means over polarisations. The film is free-standing, and the sunlight is AM1.5G. The sphere is far smaller than the wavelength, and a value for a range is a mean over photon energy. The dip is the lowest clear local minimum from 390 to 750 nm, and its place is only rough.", "The crystal is so anisotropic that the film is calculated from the whole tensor of ε, and not from its mean. The film's value is the daylight that passes through flat grains which are much wider than the wavelength, averaged over all their orientations, for unpolarised light that falls face on. A single crystal 10 nm thick would pass 38 to 59%, depending on its orientation. A film whose grains are far smaller than its thickness would pass 49%, by Bruggeman's effective medium. We haven't tested either model of the grains against a measured film, and grains of a size between them can give a value outside both.", "The free electrons' plasma energy is 5.59 eV (6.8 across c and 1.2 along c). The plasmon is given for light polarised across c, where the crystal conducts best. That polarisation's ε₁ first rises through zero at 2.74 eV, but with an ε₂ of 4.1 that is too damped to count as a plasmon. With such a loss a zero counts only if its width is under a fifth of its energy, and this one's width is 0.91 eV. The lowest zero that is sharp, or has little loss, is the plasmon at 17.42 eV.", "Up to 8 eV, the mean ε₂ of the transitions between bands has local peaks of 14 at 1.5 eV, 11 at 3.7 eV and 9.9 at 6.0 eV. For light polarised across c, the ε₂ of the transitions between bands is already over 1 at 0.3 eV, the lowest energy that is looked at, so no onset is given. A clear window, in which it stays under 1 just above the plasmon, is looked for only where the plasmon lies under 5 eV.", "At 633 nm, by axis, ε is −10 + 7.1i across c and 11 + 0.95i along c. Depending on the polarisation, it reflects 72% across c and 29% along c, a contrast of 43 points.", "Between 0.5 and 5 eV, a small sphere of it in water absorbs with its most prominent peak at 4.92 eV, where its cross-section for each volume is 63 μm² per μm³ and ε is −0.59 + 5.7i for the polarisation that absorbs most. The sphere's plasmon needs ε₁ near −3.5 and a small ε₂.", "From 0.38 eV to 1.23 eV the crystal is hyperbolic: ε₁ is negative for one polarisation and positive for another, and in both larger in size than ε₂. The loss matters least at 0.80 eV, where ε is −60 + 12i across c and 10 + 2.1i along c. Its lower end is set by the positive ε₁, and just beyond it ε is 3.0 + 3.7i along c. Its upper end is set by the negative ε₁, and just beyond it ε is −11 + 11i across c. The next widest such range is from 1.67 to 2.25 eV."]}, "run_times": {"this_property": ["r²SCAN single point with independent-particle optics (6 atoms, 486 k-points, 79 bands, k·p interpolation between the k-points): 36 s on 4 vCPUs (AMD EPYC)."]}}